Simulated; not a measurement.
{"formula": "TlHgUCl6", "space_group": "P-31c", "property": "magnetic ground state among collinear orders", "method": {"name": "r²SCAN+rVV10", "program": "dft", "known_error": "On compounds of Ce, Yb and the actinides in our tests, it told rightly whether a magnet has a net moment or is an antiferromagnet in 29 of 41, and gave moments to 30 of 43 that have no magnetic order. Its competing phases and elements may have used any of our builds. Put on one zero, their energies agreed within 0.13 meV per atom in nine of ten, but about one magnetic run in fifty ended in another state."}, "notes": ["The moments are spins alone, and a site's is that within a sphere whose radius is about 0.4 of its atom's shortest bond.", "The values with spin–orbit coupling rest on a further run, with no atom moved and the spins started along c. All the others leave it out. A small change in an actinide's spin doesn't show that the coupling matters little.", "A partly filled 5f shell has several states in r²SCAN, and a calculation can end in one that is up to 0.1 eV per atom above the lowest, with another gap and another ranking of the magnetic orders. In our tests against measurement, r²SCAN bound uranium's fluorides and chlorides too strongly, by 0.06 to 0.24 eV per atom, and most at its highest valences.", "The moments on uranium are the spins alone, without the orbital moment, which opposes the spin and is usually as large or larger. The real moments on uranium, and their order, may be quite different, or they may vanish.", "r²SCAN puts the filled 5f levels of uranium too high and the empty ones too low, so the real gap may be much wider than r²SCAN's, as it was by 1.5 to 2 eV in our tests of three dioxides.", "With spin–orbit coupling a gap in r²SCAN+rVV10 is usually too narrow, so it needn't be nearer the real one than the gap without."], "caution": "Some of these results are doubtful; see the notes after them.", "values": {"magnetic_order": "antiferromagnetic", "kind_of_order_is_decided_in_this_method": true, "net_moment_μB_per_formula_unit": 0.0, "site_moments_μB": {"U": [1.15, -1.15], "Cl": [0.04, -0.04]}, "with_spin_orbit": {"sizes_of_spin_moments_μB": {"U": 1.04}}, "without_it_on_the_same_k_points": {"sizes_of_spin_moments_μB": {"U": 1.15}}, "list_of_orders": [{"order": "the ground state's order (spins opposed in 1/3 of the U–U pairs at 7.30 Å)", "energy_meV_per_magnetic_atom": -1.7}, {"order": "spins opposed in half of the U–U pairs at 7.30 Å", "energy_meV_per_magnetic_atom": -1.3}, {"order": "spins opposed in 2/3 of the U–U pairs at 7.30 Å", "energy_meV_per_magnetic_atom": -0.9}, {"order": "spins opposed in all of the U–U pairs at 7.30 Å", "energy_meV_per_magnetic_atom": -0.8}, {"order": "parallel spins", "energy_meV_per_magnetic_atom": 0}]}, "structure": {"cell": {"a": 7.901, "c": 11.397}, "sites": [["Tl", "2c", "1/3", "2/3", 0.25], ["Hg", "2b", 0, 0, 0], ["U", "2d", "2/3", "1/3", 0.25], ["Cl", "12i", 0.0646, 0.4066, 0.6236]], "relaxed_in": "r²SCAN+rVV10", "starting_structure": "a calculated one from the Alexandria database"}, "ground_state": {"method": "r²SCAN+rVV10", "program": "dft", "energy_above_hull_meV_per_atom": 122}, "notes_on_the_results": {"notes": ["By their coarse meshes of k-points, the list's energies can be several meV off.", "The crystal's relaxation moved far from the starting structure.", "The crystal's strongest bonds, judged by their lengths, formed layers before its relaxation, and now form a three-dimensional network.", "Spins are opposed in 1/3 of the U–U pairs at 7.30 Å and in 2/3 at 7.90 Å. The spins form (100) layers 2.3 to 4.6 Å apart, two up and two down. With its spins parallel, the net moment is 1.00 μB per formula unit, which counts the spin outside the spheres too. The spins lie 7.3 Å or more apart and hardly couple, so they would be paramagnetic at all but the lowest temperatures.", "This is the lowest state found from 11 collinear starts. The list's distances and energies, per U, are from rougher runs with fewer k-points, on the structure relaxed from parallel spins. With the full k-points, and relaxed only where that promised a gain, this state lies 1.7 meV per U below parallel spins. Relaxing this order promised next to no gain, so its structure is the one to which the parallel start relaxed. The list leaves out the state without moments, which lies at +670.", "The ground state's band edges weren't searched for again with spin–orbit coupling, so its gap with that may be too wide."]}}